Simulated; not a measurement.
{"series": "Core levels after adsorption of compounds of Ti on β-Si₃N₄(0001) with 6.0 NH₂ and 6.0 NH per nm²", "what_changes": "the ligands", "about": "These values are gathered from the members' own records, and the series may have further members that aren't given here. A pair of members is compared in the methods that have both. The methods disagree on it if two put it in opposite orders, each by more than any stated margin, and it's otherwise too close to tell if one is within that margin. Signs are counted likewise. A percentage is null where the mean size is within the margin. Agreement between methods doesn't show that they're right.", "quantities": [{"quantity": "shift from the substrate's own line, of a surface atom that the species has changed, in eV", "methods_and_checks": ["Plane-wave PAW DFT in VASP 6.6.1, as the difference of total energies with and without a core hole, corrected on a surface for the hole's periodic images. Each functional takes the same structure, which r²SCAN+rVV10 in our DFT code relaxed, mostly from a learned potential's proposal. Each element's binding energies are tied to one measured line, so the functionals' agreement on their size shows little, and it's their changes between members that test them. The runs have a frozen core, and on our test molecules r²SCAN's 2p shifts of Al, Si, P and S were on average 6 to 7% larger than all-electron PySCF's, by up to 0.6 eV, and some metals' were off by as large a share or more. A small shift whose initial- and final-state parts nearly cancel can be off by a larger one. A member with unlike atoms of an element gives the sort that its note names. Unless the quantity names an element, that atom can be of another element from one member to the next, as the one that binds comes first. Outside metals each face has its own zero, its vacuum level, so a change of binding energy between faces includes that of their potentials, and spectra wouldn't show it as it stands. Members can differ in their site and coverage, and their own records have the known errors."], "members": [{"member": "TiF4", "note": "1s of surface N bonded to 2 H and Si, and to Ti of the species; its sort is unchecked against measurements", "r²SCAN": 2.8, "HSE06": 2.88, "PBEsol": 2.6}, {"member": "TiBr4", "note": "1s of surface N bonded to 2 H and Si, and to Ti of the species; its own record has a doubt; its sort is unchecked against measurements", "r²SCAN": 2.26, "HSE06": 2.36, "PBEsol": 2.07}, {"member": "TiI4", "note": "1s of surface N bonded to H and Si, and to Ti of the species; its sort is unchecked against measurements", "r²SCAN": 0.43, "HSE06": 0.48, "PBEsol": 0.39}, {"member": "Ti(OMe)4", "note": "1s of surface N bonded to 2 H and Si, and to Ti of the species; its sort is unchecked against measurements", "r²SCAN": 1.92, "HSE06": 1.98, "PBEsol": 1.75}, {"member": "Ti(OiPr)4", "note": "1s of surface N bonded to 2 H and Si, and to Ti of the species; its sort is unchecked against measurements", "r²SCAN": 1.84, "HSE06": 1.88, "PBEsol": 1.67}], "agreement": {"margin": 0.1, "all methods": {"on_each_member's_sign": {"agree": 5, "disagree": 0}, "on_each_pair's_order": {"agree": 9, "disagree": 0, "too_close_to_tell": 1}}, "HSE06 against r²SCAN": {"on_each_member's_sign": {"agree": 5, "disagree": 0}, "on_each_pair's_order": {"agree": 9, "disagree": 0, "too_close_to_tell": 1}, "mean_difference": 0.066, "mean_absolute_difference_as_percent_of_the_mean_size": 3.6, "mean_absolute_difference_in_changes_between_members_as_percent_of_their_mean_size": 2.9}, "PBEsol against r²SCAN": {"on_each_member's_sign": {"agree": 5, "disagree": 0}, "on_each_pair's_order": {"agree": 9, "disagree": 0, "too_close_to_tell": 1}, "mean_difference": -0.154, "mean_absolute_difference_as_percent_of_the_mean_size": 8.3, "mean_absolute_difference_in_changes_between_members_as_percent_of_their_mean_size": 6.6}}}, {"quantity": "Ti 2p3/2 binding energy from the clean face's vacuum level, in eV", "methods_and_checks": ["Plane-wave PAW DFT in VASP 6.6.1, as the difference of total energies with and without a core hole, corrected on a surface for the hole's periodic images. Each functional takes the same structure, which r²SCAN+rVV10 in our DFT code relaxed, mostly from a learned potential's proposal. Each element's binding energies are tied to one measured line, so the functionals' agreement on their size shows little, and it's their changes between members that test them. The runs have a frozen core, and on our test molecules r²SCAN's 2p shifts of Al, Si, P and S were on average 6 to 7% larger than all-electron PySCF's, by up to 0.6 eV, and some metals' were off by as large a share or more. A small shift whose initial- and final-state parts nearly cancel can be off by a larger one. A member with unlike atoms of an element gives the sort that its note names. Unless the quantity names an element, that atom can be of another element from one member to the next, as the one that binds comes first. Outside metals each face has its own zero, its vacuum level, so a change of binding energy between faces includes that of their potentials, and spectra wouldn't show it as it stands. Members can differ in their site and coverage, and their own records have the known errors."], "members": [{"member": "TiBr4", "note": "2p3/2 of Ti in TiBr4, bonded to 4 Br, and to N of the surface; its own record has a doubt; its sort is unchecked against measurements. Its energy was slow to settle, probably as electrons drifted into a level that the hole pulls down, so every functional's value may include some or all of that transfer. Its values, but for PBEsol's, are from a second start, which stops sooner, with less transfer of electrons, and where a transfer is real the first may be the better.", "HSE06": 461.4, "PBEsol": 460.81}, {"member": "TiI4", "note": "Its energy was slow to settle, probably as electrons drifted into a level that the hole pulls down, so every functional's value may include some or all of that transfer.", "r²SCAN": 460.11, "HSE06": 460.13, "PBEsol": 459.81}, {"member": "Ti(OMe)4", "note": "2p3/2 of Ti in Ti(OMe)4, bonded to 4 O, and to N of the surface; its own record has a doubt; its sort is unchecked against measurements. Its energy was slow to settle, probably as electrons drifted into a level that the hole pulls down, so every functional's value may include some or all of that transfer. Its values, but for PBEsol's, are from a second start, which stops sooner, with less transfer of electrons, and where a transfer is real the first may be the better.", "HSE06": 461.53, "PBEsol": 460.96}, {"member": "Ti(NMe2)4", "note": "2p3/2 of Ti in Ti(NMe2)4 (which has no bond to the surface), bonded to 4 N; its sort is unchecked against measurements", "r²SCAN": 459.99, "HSE06": 460.0, "PBEsol": 459.69}, {"member": "Ti(OiPr)4", "note": "2p3/2 of Ti in Ti(OiPr)4, bonded to 4 O, and to N of the surface; its own record has a doubt; its sort is unchecked against measurements. Its energy was slow to settle, probably as electrons drifted into a level that the hole pulls down, so every functional's value may include some or all of that transfer. Its values, but for PBEsol's, are from a second start, which stops sooner, with less transfer of electrons, and where a transfer is real the first may be the better.", "HSE06": 461.38, "PBEsol": 460.84}]}, {"quantity": "shift of the named atom's line from the free molecule's, in eV", "methods_and_checks": ["Plane-wave PAW DFT in VASP 6.6.1, as the difference of total energies with and without a core hole, corrected on a surface for the hole's periodic images. Each functional takes the same structure, which r²SCAN+rVV10 in our DFT code relaxed, mostly from a learned potential's proposal. Each element's binding energies are tied to one measured line, so the functionals' agreement on their size shows little, and it's their changes between members that test them. The runs have a frozen core, and on our test molecules r²SCAN's 2p shifts of Al, Si, P and S were on average 6 to 7% larger than all-electron PySCF's, by up to 0.6 eV, and some metals' were off by as large a share or more. A small shift whose initial- and final-state parts nearly cancel can be off by a larger one. A member with unlike atoms of an element gives the sort that its note names. Unless the quantity names an element, that atom can be of another element from one member to the next, as the one that binds comes first. Outside metals each face has its own zero, its vacuum level, so a change of binding energy between faces includes that of their potentials, and spectra wouldn't show it as it stands. Members can differ in their site and coverage, and their own records have the known errors."], "members": [{"member": "TiBr4", "note": "2p3/2 of Ti in TiBr4, bonded to 4 Br, and to N of the surface; counted from free TiBr4's Ti bonded to 4 Br; its own record has a doubt; its sort is unchecked against measurements. Its energy was slow to settle, probably as electrons drifted into a level that the hole pulls down, so every functional's value may include some or all of that transfer. Its values, but for PBEsol's, are from a second start, which stops sooner, with less transfer of electrons, and where a transfer is real the first may be the better.", "HSE06": -2.69, "PBEsol": -2.95}, {"member": "TiI4", "note": "Its energy was slow to settle, probably as electrons drifted into a level that the hole pulls down, so every functional's value may include some or all of that transfer.", "r²SCAN": -3.04, "HSE06": -2.95, "PBEsol": -3.01}, {"member": "Ti(OMe)4", "note": "2p3/2 of Ti in Ti(OMe)4, bonded to 4 O, and to N of the surface; counted from free Ti(OMe)4's Ti bonded to 4 O; its own record has a doubt; its sort is unchecked against measurements. Its energy was slow to settle, probably as electrons drifted into a level that the hole pulls down, so every functional's value may include some or all of that transfer. Its values, but for PBEsol's, are from a second start, which stops sooner, with less transfer of electrons, and where a transfer is real the first may be the better.", "HSE06": -1.3, "PBEsol": -1.35}, {"member": "Ti(NMe2)4", "note": "2p3/2 of Ti in Ti(NMe2)4 (which has no bond to the surface), bonded to 4 N; counted from free Ti(NMe2)4's Ti bonded to 4 N; its sort is unchecked against measurements", "r²SCAN": -0.58, "HSE06": -0.57, "PBEsol": -0.61}, {"member": "Ti(OiPr)4", "note": "2p3/2 of Ti in Ti(OiPr)4, bonded to 4 O, and to N of the surface; counted from free Ti(OiPr)4's Ti bonded to 4 O; its own record has a doubt; its sort is unchecked against measurements. Its energy was slow to settle, probably as electrons drifted into a level that the hole pulls down, so every functional's value may include some or all of that transfer. Its values, but for PBEsol's, are from a second start, which stops sooner, with less transfer of electrons, and where a transfer is real the first may be the better.", "PBEsol": -1.13}]}, {"quantity": "O 1s binding energy from the clean face's vacuum level, in eV", "methods_and_checks": ["Plane-wave PAW DFT in VASP 6.6.1, as the difference of total energies with and without a core hole, corrected on a surface for the hole's periodic images. Each functional takes the same structure, which r²SCAN+rVV10 in our DFT code relaxed, mostly from a learned potential's proposal. Each element's binding energies are tied to one measured line, so the functionals' agreement on their size shows little, and it's their changes between members that test them. The runs have a frozen core, and on our test molecules r²SCAN's 2p shifts of Al, Si, P and S were on average 6 to 7% larger than all-electron PySCF's, by up to 0.6 eV, and some metals' were off by as large a share or more. A small shift whose initial- and final-state parts nearly cancel can be off by a larger one. A member with unlike atoms of an element gives the sort that its note names. Unless the quantity names an element, that atom can be of another element from one member to the next, as the one that binds comes first. Outside metals each face has its own zero, its vacuum level, so a change of binding energy between faces includes that of their potentials, and spectra wouldn't show it as it stands. Members can differ in their site and coverage, and their own records have the known errors."], "members": [{"member": "Ti(OMe)4", "note": "1s of O in Ti(OMe)4, bonded to C and Ti; its sort is unchecked against measurements", "r²SCAN": 535.25, "HSE06": 535.24, "PBEsol": 535.35}, {"member": "Ti(OiPr)4", "note": "1s of O in Ti(OiPr)4, bonded to C and Ti; its sort is unchecked against measurements", "r²SCAN": 534.85, "HSE06": 534.83, "PBEsol": 534.96}], "agreement": {"margin": 0.1, "all methods": {"on_each_member's_sign": {"agree": 2, "disagree": 0}, "on_each_pair's_order": {"agree": 1, "disagree": 0}}, "HSE06 against r²SCAN": {"on_each_member's_sign": {"agree": 2, "disagree": 0}, "on_each_pair's_order": {"agree": 1, "disagree": 0}, "mean_difference": -0.015, "mean_absolute_difference_as_percent_of_the_mean_size": 0.0, "mean_absolute_difference_in_changes_between_members_as_percent_of_their_mean_size": 2.5}, "PBEsol against r²SCAN": {"on_each_member's_sign": {"agree": 2, "disagree": 0}, "on_each_pair's_order": {"agree": 1, "disagree": 0}, "mean_difference": 0.105, "mean_absolute_difference_as_percent_of_the_mean_size": 0.0, "mean_absolute_difference_in_changes_between_members_as_percent_of_their_mean_size": 2.5}}}, {"quantity": "C 1s binding energy from the clean face's vacuum level, in eV", "methods_and_checks": ["Plane-wave PAW DFT in VASP 6.6.1, as the difference of total energies with and without a core hole, corrected on a surface for the hole's periodic images. Each functional takes the same structure, which r²SCAN+rVV10 in our DFT code relaxed, mostly from a learned potential's proposal. Each element's binding energies are tied to one measured line, so the functionals' agreement on their size shows little, and it's their changes between members that test them. The runs have a frozen core, and on our test molecules r²SCAN's 2p shifts of Al, Si, P and S were on average 6 to 7% larger than all-electron PySCF's, by up to 0.6 eV, and some metals' were off by as large a share or more. A small shift whose initial- and final-state parts nearly cancel can be off by a larger one. A member with unlike atoms of an element gives the sort that its note names. Unless the quantity names an element, that atom can be of another element from one member to the next, as the one that binds comes first. Outside metals each face has its own zero, its vacuum level, so a change of binding energy between faces includes that of their potentials, and spectra wouldn't show it as it stands. Members can differ in their site and coverage, and their own records have the known errors."], "members": [{"member": "Ti(OMe)4", "note": "1s of C in Ti(OMe)4, bonded to 3 H and O; its sort is unchecked against measurements", "r²SCAN": 290.64, "HSE06": 290.66, "PBEsol": 290.58}, {"member": "Ti(NMe2)4", "note": "1s of C in Ti(NMe2)4 (which has no bond to the surface), bonded to 3 H and N; its sort is unchecked against measurements", "r²SCAN": 289.91, "HSE06": 289.94, "PBEsol": 289.84}, {"member": "Ti(OiPr)4", "note": "1s of C in Ti(OiPr)4, bonded to H, O and 2 C; its sort is unchecked against measurements", "r²SCAN": 290.42, "HSE06": 290.46, "PBEsol": 290.44}], "agreement": {"margin": 0.1, "all methods": {"on_each_member's_sign": {"agree": 3, "disagree": 0}, "on_each_pair's_order": {"agree": 3, "disagree": 0}}, "HSE06 against r²SCAN": {"on_each_member's_sign": {"agree": 3, "disagree": 0}, "on_each_pair's_order": {"agree": 3, "disagree": 0}, "mean_difference": 0.03, "mean_absolute_difference_as_percent_of_the_mean_size": 0.0, "mean_absolute_difference_in_changes_between_members_as_percent_of_their_mean_size": 2.7}, "PBEsol against r²SCAN": {"on_each_member's_sign": {"agree": 3, "disagree": 0}, "on_each_pair's_order": {"agree": 3, "disagree": 0}, "mean_difference": -0.0367, "mean_absolute_difference_as_percent_of_the_mean_size": 0.0, "mean_absolute_difference_in_changes_between_members_as_percent_of_their_mean_size": 12.3}}}]}